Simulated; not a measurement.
{"conductor": "Mo (bcc)", "boundary": "Σ9 (114)[1-10] symmetric tilt boundary", "disorientation_deg": 38.9, "guest": "Mg", "series": ["The resistance that guests add to the Σ9 (114)[1-10] symmetric tilt boundary of Mo (bcc)", "The resistance that Mg adds to conductors' grain boundaries"], "method": "Landauer transmission at zero bias between two semi-infinite perfect crystals, from plane-wave PAW DFT in our DFT code, in r²SCAN, PBEsol and LAK (the meta-GGA of Lebeda, Aschebrock and Kümmel), all on one structure. The junction's potential comes from a slab of 66 atoms, with about 15 Å or more of each crystal, k-points that span 38 Å or more, a Gaussian smearing of 0.1 eV and no search for lower electronic states. Each crystal's potential comes from a bulk run of its own. The plane waves fade out smoothly around 450 eV in r²SCAN, 300 eV in PBEsol and 570 eV in LAK. The conductance per area, G, is averaged over the electrons' energies at 300 K, with the atoms at rest, and is summed over 1,252 inequivalent k-points in r²SCAN, which the program refined. With G₁ and G₂ the perfect crystals' ballistic conductances, the specific resistance is 1/G − (1/G₁ + 1/G₂)/2, a formula that takes the arriving electrons' directions to be randomised. 1 fΩ m² is 10⁻¹⁵ Ω m². Those sizes and methods are of the cell with 4.75 guests per nm². The clean boundary has the same cutoffs, in its own repeat.", "structure_found_by": "The clean boundary is flat, ordered and at 0 K. 4,079 trials on interatomic potentials, ranked by the learned potential PET-MAD, proposed its forms. r²SCAN relaxed the best in a periodic bicrystal, whose boundaries are about 14 Å apart, and this is the lowest that ended soundly, or the simplest that ties with it. It was then set between two perfect crystals at r²SCAN's lattice, which were held at the offset of that bicrystal's grains, and r²SCAN relaxed the 20 Å between them again, in a slab with about 7 Å or more of each. At 1.19 guests per nm², a learned potential proposed the guest's sites, r²SCAN relaxed 7 of them, and the lowest sound one was taken. Each denser cell starts from that site in a smaller repeat, with no new search, so it needn't be the lowest form at its coverage, and whether it would form wasn't calculated. Every cell was relaxed as a bicrystal with guests at one of its two boundaries, whose grains could part and slide, and then between perfect crystals as the clean one was. The guests are an ordered array, and not a random one. The dilute guest had no moment over 0.1 μB, so no cell has spin.", "tests": "On 15 ordered grain boundaries in 11 conductors, 25 Å of each crystal in the slab changed the resistance by at most 0.5%. Relaxing a region about 10 Å thicker around each of those boundaries changed its resistance by at most 2%. As a second code, SIESTA with TBtrans repeated 200 of our smaller ordered boundaries in PBEsol, on the same structures and by the same formula. Of those, 95 had a guest, and 183 were drawn at random. It gave no result on 2 more. Our DFT code's whole resistance differed from SIESTA's by a median 1.3%, and by at most 20%. In seven null tests, in which the guest was the host's own atom in a shaken supercell, the resistance came within 1.5% of the clean boundary's, and our margin for a real change is twice that. Without the refined run, what the guests add in the main method moved by a median 0.2% of the clean boundary's resistance, and by at most 3%, in 51 cells of 19 cases. A null test at copper's coherent twin was then 3.6% off, so without that run the margin is 7% at a boundary that reflects under a tenth.", "lab_check": "We found no usable measurement of what a known amount of an impurity adds to a boundary's resistance. On elemental metals' clean boundaries this method missed its lab check, as in earlier studies, since real polycrystals resisted up to several times as much.", "the_dilute_site": {"about": "In r²SCAN, PBEsol and RPBE, on r²SCAN's structures, scaled to each method's lattice, at a fixed length and at 0 K. A negative energy favours the boundary over the guest's lowest site in the bulk. In 20 tests, twice the area moved such an energy by about 0.04 eV on average (3 to 6% of the mean size), and by 0.2 eV at most. The lab check above isn't of these energies.", "sort": "in place of Mo", "distance_from_the_boundary's_plane_A": 0.08, "segregation_energy_eV": {"r²SCAN": -1.1, "PBEsol": -1.06, "RPBE": -1.07}}, "by_coverage": [{"guests_per_nm2": 1.19, "guests'_spacing_along_their_rows_and_between_those_A": [8.9, 9.4], "doubts": ["Some of these results are doubtful; see the notes after them."], "results": {"r²SCAN": {"specific_resistance_fOhm_m2": 0.905, "conductance_per_fOhm_m2": 0.5821, "perfect_crystal's_ballistic_conductance_per_fOhm_m2": 1.23, "percent_of_channels_reflected": 52.7, "program's_estimate_of_the_k_sum's_error_in_the_conductance_percent": 0.7}, "PBEsol": {"specific_resistance_fOhm_m2": 0.852, "conductance_per_fOhm_m2": 0.6097, "perfect_crystal's_ballistic_conductance_per_fOhm_m2": 1.27, "percent_of_channels_reflected": 52.0, "program's_estimate_of_the_k_sum's_error_in_the_conductance_percent": 0.7}, "LAK": {"specific_resistance_fOhm_m2": 0.968, "conductance_per_fOhm_m2": 0.5517, "perfect_crystal's_ballistic_conductance_per_fOhm_m2": 1.18, "percent_of_channels_reflected": 53.4, "program's_estimate_of_the_k_sum's_error_in_the_conductance_percent": 0.9}}, "clean_boundary's_specific_resistance_fOhm_m2": {"r²SCAN": 0.891, "PBEsol": 0.839, "LAK": 0.959}, "added_resistance_fOhm_m2": {"r²SCAN": 0.014, "PBEsol": 0.013, "LAK": 0.01}, "added_as_percent_of_the_clean": {"r²SCAN": 2, "PBEsol": 2, "LAK": 1}, "agreement": "The change is within our margin of 3% in every method.", "in_r²SCAN": {"guest's_neighbours_within_1.25_times_its_shortest_bonds_A": {"Mo": [2.81, 2.98, 3.03, 3.08, 3.08, 3.09, 3.09, 3.09, 3.09, 3.13, 3.19, 3.31, 3.31, 3.36, 3.36, 3.61]}, "widening_over_the_clean_boundary_A": 0.04, "grains'_slide_from_the_start_A": 0.04, "largest_change_in_a_distance_under_3.5_A_from_the_start_A": 0.03, "guest's_Bader_charge_e": 1.57}, "notes_on_the_results": {"doubts": ["In r²SCAN and PBEsol and LAK this cell or the clean one lacks the second, refined self-consistent run, so their difference is less sure."]}}, {"guests_per_nm2": 2.37, "guests'_spacing_along_their_rows_and_between_those_A": [5.2, 8.1], "doubts": ["Some of these results are doubtful; see the notes after them."], "results": {"r²SCAN": {"specific_resistance_fOhm_m2": 0.917, "conductance_per_fOhm_m2": 0.5775, "perfect_crystal's_ballistic_conductance_per_fOhm_m2": 1.23, "percent_of_channels_reflected": 53.0, "program's_estimate_of_the_k_sum's_error_in_the_conductance_percent": 0.8}, "PBEsol": {"specific_resistance_fOhm_m2": 0.863, "conductance_per_fOhm_m2": 0.6051, "perfect_crystal's_ballistic_conductance_per_fOhm_m2": 1.27, "percent_of_channels_reflected": 52.2, "program's_estimate_of_the_k_sum's_error_in_the_conductance_percent": 0.8}, "LAK": {"specific_resistance_fOhm_m2": 0.987, "conductance_per_fOhm_m2": 0.5459, "perfect_crystal's_ballistic_conductance_per_fOhm_m2": 1.18, "percent_of_channels_reflected": 53.9, "program's_estimate_of_the_k_sum's_error_in_the_conductance_percent": 0.8}}, "clean_boundary's_specific_resistance_fOhm_m2": {"r²SCAN": 0.891, "PBEsol": 0.839, "LAK": 0.959}, "added_resistance_fOhm_m2": {"r²SCAN": 0.027, "PBEsol": 0.024, "LAK": 0.028}, "added_as_percent_of_the_clean": {"r²SCAN": 3, "PBEsol": 3, "LAK": 3}, "agreement": "The change is within our margin of 3% in some of the methods.", "in_r²SCAN": {"guest's_neighbours_within_1.25_times_its_shortest_bonds_A": {"Mo": [2.78, 3.0, 3.0, 3.0, 3.06, 3.1, 3.1, 3.13, 3.13, 3.18, 3.18, 3.31, 3.32, 3.33, 3.34]}, "widening_over_the_clean_boundary_A": 0.07, "grains'_slide_from_the_start_A": 0.12, "largest_change_in_a_distance_under_3.5_A_from_the_start_A": 0.29, "guest's_Bader_charge_e": 1.57}, "notes_on_the_results": {"doubts": ["In r²SCAN and PBEsol and LAK this cell or the clean one lacks the second, refined self-consistent run, so their difference is less sure."]}}, {"guests_per_nm2": 4.75, "guests'_spacing_along_their_rows_and_between_those_A": [4.5, 4.7], "doubts": ["Some of these results are doubtful; see the notes after them."], "results": {"r²SCAN": {"specific_resistance_fOhm_m2": 1.14, "conductance_per_fOhm_m2": 0.5117, "perfect_crystal's_ballistic_conductance_per_fOhm_m2": 1.23, "percent_of_channels_reflected": 58.4, "program's_estimate_of_the_k_sum's_error_in_the_conductance_percent": 0.8}, "PBEsol": {"specific_resistance_fOhm_m2": 1.08, "conductance_per_fOhm_m2": 0.5354, "perfect_crystal's_ballistic_conductance_per_fOhm_m2": 1.27, "percent_of_channels_reflected": 57.7, "program's_estimate_of_the_k_sum's_error_in_the_conductance_percent": 0.8}, "LAK": {"specific_resistance_fOhm_m2": 1.21, "conductance_per_fOhm_m2": 0.4864, "perfect_crystal's_ballistic_conductance_per_fOhm_m2": 1.18, "percent_of_channels_reflected": 58.9, "program's_estimate_of_the_k_sum's_error_in_the_conductance_percent": 0.7}}, "clean_boundary's_specific_resistance_fOhm_m2": {"r²SCAN": 0.891, "PBEsol": 0.839, "LAK": 0.959}, "added_resistance_fOhm_m2": {"r²SCAN": 0.25, "PBEsol": 0.239, "LAK": 0.253}, "added_as_percent_of_the_clean": {"r²SCAN": 28, "PBEsol": 29, "LAK": 26}, "agreement": "All 3 methods with a value have it raise the resistance, by 26% to 29%.", "in_r²SCAN": {"guest's_neighbours_within_1.25_times_its_shortest_bonds_A": {"Mo": [2.76, 2.97, 2.97, 3.01, 3.01, 3.11, 3.11, 3.11, 3.11, 3.2, 3.21, 3.32, 3.32, 3.32, 3.32]}, "widening_over_the_clean_boundary_A": 0.12, "grains'_slide_from_the_start_A": 0.11, "largest_change_in_a_distance_under_3.5_A_from_the_start_A": 0.1, "guest's_Bader_charge_e": 1.58}, "notes_on_the_results": {"doubts": ["In r²SCAN and PBEsol and LAK this cell or the clean one lacks the second, refined self-consistent run, so their difference is less sure."]}}], "the_boundary": {"about": "In r²SCAN, for the clean boundary in the periodic bicrystal. A bond joins atoms within 3.8 Å. An atom is disturbed if its neighbours lie, as a root mean square, over a tenth of the shortest bond from their places in either grain.", "lattice_constants_A": [3.151, 3.151, 3.151], "energy_J_m2": 2.092, "excess_volume_A3_per_A2": 0.28, "repeat's_area_A2": 21.1, "the_boundary's_plane_is": "no mirror or glide plane", "disturbed_atoms_per_nm2": 28.5, "net_bonds_missing_per_nm2": 14.2, "shortest_distances_A": {"bicrystal": {"Mo–Mo": 2.55}, "bulk": {"Mo–Mo": 2.73}}}, "structure_at_4.75_guests_per_nm2": {"guest's_place_among_the_atoms_between_counted_from_0": 12, "repeat_in_the_plane_A": [[4.4559, 0.0, 0.0], [-2.2279, 4.7262, 0.0]], "lower_crystal": {"fills_the_heights_below_A": 3.953, "vectors_A": [[-4.4559, 0.0, 0.0], [-2.2279, -4.7262, 0.0], [2.2279, 2.1005, 0.7426]], "atoms_A": [["Mo", -1.113, 3.742, 6.552]]}, "atoms_between_A": [["Mo", 3.343, 2.161, 4.327], ["Mo", 1.115, 4.261, 5.06], ["Mo", 1.115, 1.635, 5.806], ["Mo", -1.113, 3.735, 6.542], ["Mo", 3.343, 1.106, 7.318], ["Mo", 1.115, 3.215, 8.028], ["Mo", 1.115, 0.594, 8.769], ["Mo", -1.113, 2.704, 9.505], ["Mo", 3.343, 0.035, 10.303], ["Mo", 1.115, 2.148, 10.989], ["Mo", -1.112, 4.231, 11.689], ["Mo", 3.343, 1.651, 12.42], ["Mg", 1.116, 3.699, 13.793], ["Mo", 1.116, 0.94, 13.794], ["Mo", 3.344, 1.651, 15.167], ["Mo", -1.112, 4.231, 15.898], ["Mo", 1.115, 2.148, 16.598], ["Mo", 3.343, 0.034, 17.284], ["Mo", -1.112, 2.704, 18.083], ["Mo", 1.115, 0.593, 18.818], ["Mo", 1.115, 3.214, 19.559], ["Mo", 3.343, 1.105, 20.269], ["Mo", -1.113, 3.734, 21.045], ["Mo", 1.115, 1.634, 21.781], ["Mo", 1.115, 4.26, 22.528], ["Mo", 3.343, 2.16, 23.26]], "upper_crystal": {"fills_the_heights_above_A": 23.634, "vectors_A": [[4.4559, 0.0, 0.0], [2.2279, 4.7262, 0.0], [-2.2279, -2.1005, 0.7426]], "atoms_A": [["Mo", 3.343, 1.115, 20.293]]}}, "run_times": ["r²SCAN relaxation between two leads, in our DFT code, 2 runs (44 atoms): 60 to 193 s each on 16 vCPUs (AMD EPYC, AMD EPYC 9755).", "r²SCAN relaxation of a bicrystal and its third vector, in our DFT code (144 atoms): 149 s on 32 vCPUs (AMD EPYC).", "r²SCAN relaxation of a bicrystal and its third vector, in our DFT code (144 atoms): 19 s on one H200.", "r²SCAN relaxation between two leads, in our DFT code, 2 runs (88 to 176 atoms): 366 to 992 s each on 32 vCPUs (AMD EPYC 9755).", "r²SCAN transmission in our DFT code, 2 runs (132 to 264 atoms): 3,921 to 18,432 s each on 32 vCPUs (AMD EPYC 9755, Intel Xeon).", "PBEsol transmission in our DFT code, 2 runs (132 to 264 atoms): 1,568 to 8,490 s each on 32 vCPUs (AMD EPYC).", "LAK transmission in our DFT code, in which at least one calculation stopped for want of memory: 978 s on 32 vCPUs (AMD EPYC 9755).", "LAK transmission in our DFT code, 2 runs (132 to 264 atoms): 4,477 to 8,968 s each on 32 vCPUs (AMD EPYC).", "r²SCAN transmission in our DFT code, 2 runs (66 atoms): 941 to 2,138 s each on 16 vCPUs (Intel Xeon).", "PBEsol transmission in our DFT code, 2 runs (66 atoms): 821 to 1,847 s each on 16 vCPUs (Intel Xeon, Intel Xeon 6975P-C).", "LAK transmission in our DFT code, 2 runs (66 atoms): 818 to 2,400 s each on 16 vCPUs (AMD EPYC, Intel Xeon 6975P-C).", "r²SCAN relaxation of a bicrystal and its third vector, in our DFT code, 4 runs (36 to 72 atoms): 40 to 256 s each on 16 vCPUs (AMD EPYC, AMD EPYC 9755, Intel Xeon 6975P-C)."]}